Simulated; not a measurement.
{"formula": "CsDyZnS3", "space_group": "Cmcm", "property": "refractive index and optical absorption", "method": {"name": "r²SCAN+rVV10 by independent particles, moved to HSE06's gap, without excitons, local fields, phonons or spin–orbit coupling", "program": "our DFT code", "known_error": "We have no test with 4f electrons held in the core, and in our tests on 54 other crystals with direct gaps over 1.2 eV, it missed the refractive index measured below the gap by 3% on average."}, "notes": ["The 4f electrons of Dy are held in the core, so every transition from or to them is missing, and the real crystal can absorb light below these onsets.", "The onsets share the error of HSE06's gap. In our tests on six semiconductors with 4f electrons in the core, HSE06's gap was narrower than the measured one, mostly an edge of absorption, by 0.35 eV on average and by up to 0.6.", "Coordinates of k are in the reciprocal axes of the conventional cell.", "The remaining notes are on the crystal's structure and ground state.", "Dy is calculated as trivalent, with its 4f electrons held in the core, so their moment and levels are left out. Its PAW file is pslibrary's, regenerated with an added f projector that was set by agreement with VASP.", "The gap in r²SCAN+rVV10 is usually too narrow, but the 4f levels that are left out, above all Pr's and Tb's, can really lie inside a wide gap, and make the real one narrower still."], "values": {"refractive_index_at_long_wavelengths": 2.17, "electronic_permittivity": 4.7, "refractive_index_at_589_nm": 2.25, "refractive_index_at_589_nm_by_polarisation": {"along a": 2.29, "along b": 2.18, "along c": 2.29}, "birefringence_at_long_wavelengths": 0.098, "birefringence_at_589_nm": 0.117, "abbe_number": 18, "onset_of_direct_absorption_at_1_per_μm_eV": 3.7, "onset_above_band_gap_eV": 0.1, "onset_of_direct_absorption_at_10_per_μm_eV": 4.34, "direct_absorption_at_589_nm_per_μm": 0, "efficiency_of_an_ideal_solar_cell_0.5_μm_thick_by_direct_absorption_percent": 0.5}, "structure": {"cell": {"a": 3.981, "b": 15.272, "c": 10.502}, "sites": [["Cs", "4c", 0, 0.2611, 0.25], ["Dy", "4a", 0, 0, 0], ["Zn", "4c", 0, 0.5413, 0.25], ["S", "4c", 0, 0.9498, 0.25], ["S", "8f", 0, 0.384, 0.56]], "relaxed_in": "r²SCAN+rVV10", "starting_structure": "a calculated one, made by putting other elements into a structure from the Materials Project or the Crystallography Open Database and relaxing it with the learned potential PET-OMat"}, "ground_state": {"method": "r²SCAN+rVV10", "program": "our DFT code", "energy_above_hull_meV_per_atom": 0, "magnetic_order_without_4f_moments": "none"}, "notes_on_the_results": {"notes": ["Every transition is moved up by 0.61 eV, which makes the least direct gap 3.67 eV, as in HSE06. The band gap in HSE06 is 3.59 eV, and without phonons nothing is absorbed between the two.", "The transition across r²SCAN+rVV10's least direct gap, at the zone-boundary point k = (0, 1, 0), is weak: its Kane energy 2|p|²/m is 0.75 eV, as a mean over polarisations (2.2 along a, 0.00 along b and 0.00 along c). The first transition at that point whose mean Kane energy is 1 eV or more lies 0.74 eV higher.", "Some polarisation reaches 1 per μm at 3.67 eV, and at 3.89 eV all of them do, a spread of 0.22 eV. By axis, it is first reached at 3.67 eV along a, 3.89 eV along b and 3.85 eV along c.", "Up to 11 eV, the mean ε₂, smoothed by 0.1 eV, has peaks of 6.6 at 5.2 eV, 6.5 at 5.9 eV and 6.9 at 7.4 eV."]}, "run_times": {"this_property": ["Our DFT code, HSE06 single point with band energies (12 atoms, 48 k-points, bands at 2 k-points): 2.8 min on 16 vCPUs (Intel Xeon).", "Our DFT code, r²SCAN+rVV10 single point with independent-particle optics (12 atoms, 81 k-points, 118 bands, k·p interpolation between the k-points): 98 s on 4 vCPUs (Intel Xeon).", "Our DFT code, r²SCAN+rVV10 single point with independent-particle optics (12 atoms, 81 k-points, 1 k-point for the optics, 36 empty bands): 48 s on 4 vCPUs (Intel Xeon).", "Together these used 54 vCPU-minutes."]}}